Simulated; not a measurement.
{"fragment": "Al(EtCp)Cl", "formula": "AlC7H9Cl", "abbreviations": {"EtCp": "ethylcyclopentadienyl, C7H9"}, "face": "CoAl(110)", "about": "Part of a network of reactions for the thermal atomic layer deposition of CoAl on itself. The slab was cut from the crystal at rev-vdW-DF2's lattice (a = 2.839 Å), and is 6.2 Å thick, with its lowest 50% of atoms held and Al and Co outermost. It's the face that NiAl and RhAl have lowest in rev-vdW-DF2, and its surface energy is 5% above that of CoAl's own lowest, (210), at the middle of the film's range of chemical potentials. In rev-vdW-DF2's tests of this slab with Cl, CO and an adatom, a finer k-mesh than the energies' moved an energy of adsorption by up to 0.02 eV (0.8%), a wider cell (where the site was the same) by 0.006 eV (0.3%), and more held layers by 0.04 eV (1.9%), where the percentages are of those energies' mean size. The clean slab has no moment in rev-vdW-DF2, but r²SCAN+rVV10 has a magnetic state that is 41 meV an atom lower, which isn't used.", "method": "Plane-wave PAW DFT. rev-vdW-DF2 made the structures and vibrations, from starts that learned potentials proposed, and r²SCAN+rVV10, optB88-vdW and RPBE are single points on those structures. optB88-vdW is close kin to rev-vdW-DF2, so their agreement shows little, and RPBE has no dispersion, so it binds large fragments too weakly. A star marks what is adsorbed. Each fragment is alone in its cell on a clean face, where a film that grows is crowded and rough. Energies are electronic, with no zero-point energy unless they say so. The slab is Al32Co32, with its lowest 32 atoms held, in a cell of 0.91 nm² by 25 Å, with a dipole correction. Its k-mesh is 2×2 shifted for structures and 3×3 shifted for energies, which are extrapolated from a Gaussian smearing of 0.2 eV. Each energy had a search for lower electronic states. rev-vdW-DF2's also tested for a magnet, and the other methods have spin only where it found one. Free molecules and solids were relaxed in rev-vdW-DF2 too, in cells and meshes of their own, and each method has one cutoff for them and the slab. Atoms count as bonded within 1.22 times the sum of their covalent radii plus 0.1 Å, and hollows of different stacking aren't told apart. Wavenumbers are with the slab held still, so by the reduced mass the stretch of a bond to one of its atoms is too low, by up to about half where that atom is much the lighter.", "search": "The learned potential PET-MAD relaxed 112 starts, which were made by docking it at random sites. It then tried 96 changes to the lowest. Another learned potential relaxed 144 more starts. DFT relaxed 3 of the proposed structures.", "known_errors": ["Against 9 binding energies of H, O and small molecules on Ru, Rh and Ir, derived from measurements, the mean absolute error was 0.33 eV (29% of the mean size) in rev-vdW-DF2, 0.49 (43%) in r²SCAN+rVV10, 0.33 (29%) in optB88-vdW and 0.29 (25%) in RPBE. In rev-vdW-DF2, all of them were too strong. RPBE's error is mostly that of NH₃ and two alkanes, which it binds too weakly or not at all. In rev-vdW-DF2, 7 differences between them of over 0.2 eV (0.61 on average) were 25% off, and 100% had the right sign. So rev-vdW-DF2 missed our pass mark (0.2 eV and 25%, with differences under 50% off and 85% right in sign). Trends between faces are barely tested. No measured case had a halogen, a precursor or a large ligand, or was on Mo or a compound.", "In all 26 whole reactions that were checked against tabulated enthalpies (of metal halides, carbonyls and RuO₄), all four methods put the way from the gaseous precursor to the film too far uphill, by a mean 1.6 to 1.9 eV a molecule (47% to 57% of the mean size). Their spread doesn't show this error, and how it's shared among the steps is unknown.", "A random 75 early fragments were searched again, about three times as hard and from another seed. In rev-vdW-DF2 that found a state over 0.1 eV lower (3% of a mean formation energy) in 6 of them, by at most 0.8 eV. The larger ones among them had had about 50 to 65 starts on PET-MAD, where later ones have 112."], "first_starts_that_became_something_else_on_PET-MAD": {"Al(EtCp)* + Cl*": 44, "Al* + (EtCp)* + Cl*": 1, "AlCl* + (EtCp)*": 1}, "formation_energy_eV": {"reaction": "Al(solid) + 7 CH4(g) + HCl(g) → Al(EtCp)Cl* + 10 H2(g)", "rev-vdW-DF2": 2.88, "r²SCAN+rVV10": 3.32, "optB88-vdW": 2.89, "RPBE": 5.68, "range": "2.80 eV, 76% of their mean size (0.44 eV without RPBE)", "signs": "agree"}, "in_rev-vdW-DF2": {"bonded": "Al to 2 Al and 2 Co; C to 1 Al and 1 Co (×2); C to 1 Co (×2); C to 1 Al", "bonds_to_the_slab_Å": {"Al1–Co(s)": [2.4, 2.44], "Al1–Al(s)": [2.54, 2.89], "C9–Co(s)": [2.11], "C9–Al(s)": [2.55], "C10–Co(s)": [2.08], "C12–Al(s)": [2.27], "C14–Co(s)": [2.07], "C16–Co(s)": [2.09], "C16–Al(s)": [2.48]}, "own_bonds_Å": {"C2–C6": 1.53, "C6–C9": 1.52, "C9–C10": 1.45, "Al1–C12": 2.17, "C10–C12": 1.52, "C12–C14": 1.52, "C9–C16": 1.5, "C14–C16": 1.45, "Al1–Cl18": 2.15}, "bader_charge_e": -0.38, "bader_charges_e": {"Al1": 1.83, "C2": 0.03, "C6": 0.04, "C9": -0.2, "C10": -0.21, "C12": -0.71, "C14": -0.2, "C16": -0.26, "Cl18": -0.83}, "work_function_eV": {"clean": 5.0, "with_it": 4.62}, "d_band_centre_of_the_bonded_atoms_when_clean_eV": -0.72, "largest_move_of_a_slab_atom_Å": 0.16, "wavenumbers_cm-1": "45 62 73 89 118 130 166 184 196 214 223 251 319 330 383 435 508 547 583 645 737 769 816 841 851 907 926 943 952 965 1014 1027 1029 1102 1150 1172 1218 1268 1286 1290 1336 1356 1415 1442 1447 2870 2889 2925 2942 3008 3015 3016 3021 3038", "poses_and_their_eV_above_it_on_the_structures_mesh": [["Al to 2 Al and 2 Co; C to 1 Al and 1 Co (×2); C to 1 Co (×2); C to 1 Al", 0.0], ["Al to 2 Al and 2 Co; C to 1 Co (×3); C to 1 Al; C to 1 Al and 1 Co", 0.06], ["Al to 2 Al and 2 Co; C to 1 Al and 2 Co; H to 1 Co; C to 1 Co", 0.43]], "structure_Å": "Al1 0.00 0.00 1.73; C2 4.97 -2.01 4.24; H3 4.47 -2.97 4.43; H4 5.88 -1.98 4.86; H5 4.30 -1.21 4.57; C6 5.33 -1.85 2.76; H7 6.03 -2.65 2.46; H8 5.87 -0.89 2.62; C9 4.09 -1.86 1.88; C10 3.18 -0.72 1.88; H11 3.51 0.20 2.38; C12 1.77 -1.19 2.15; H13 1.52 -1.02 3.22; C14 1.84 -2.69 1.88; H15 1.11 -3.33 2.39; C16 3.23 -3.09 1.82; H17 3.58 -4.00 2.32; Cl18 -0.83 0.48 3.65; Al(s) -1.83 1.36 -0.04; Al(s) 1.47 -0.97 -0.10; Co(s) 0.63 1.37 -0.19; Co(s) -1.02 -0.97 -0.21; Al(s) 4.79 -3.33 -0.09; Co(s) 3.94 -0.99 -0.04; Co(s) 2.32 -3.28 -0.05"}, "notes_on_the_results": {"doubts": ["It has a ring that lies on the slab, and holds its Al by only one carbon, so it's well on the way to splitting."]}, "run_times": ["a search for a fragment's poses with the learned potential PET-MAD (82 atoms): 756 s on 16 vCPUs (Intel Xeon).", "relaxations with a learned potential, and not DFT (82 atoms): 26 s on one shared H100.", "rev-vdW-DF2 relaxation of a slab, 4 runs (64 to 82 atoms): 17 to 86 s each on 16 vCPUs (AMD EPYC).", "rev-vdW-DF2 single point on a slab, with a search for lower electronic states, 4 runs (64 to 82 atoms): 11 to 347 s each on 16 vCPUs (AMD EPYC).", "r²SCAN+rVV10 single point on a slab, with a search for lower electronic states, 2 runs (64 to 82 atoms): 66 to 84 s each on 16 vCPUs (AMD EPYC).", "optB88-vdW single point on a slab, with a search for lower electronic states, 2 runs (64 to 82 atoms): 23 to 44 s each on 16 vCPUs (AMD EPYC, Intel Xeon).", "RPBE single point on a slab, with a search for lower electronic states, 2 runs (64 to 82 atoms): 18 to 31 s each on 16 vCPUs (AMD EPYC).", "rev-vdW-DF2 force constants of an adsorbate by finite differences in the DFT code, 3 runs (82 atoms): 325 to 1,225 s each on 16 vCPUs (AMD EPYC, Intel Xeon)."]}